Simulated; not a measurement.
{"formula": "TmMnGe", "space_group": "Pnma", "property": "optical response and colour of a metal", "method": {"name": "r²SCAN", "program": "our DFT code", "known_error": "In our tests on 21 metals, its reflectance near 633 nm missed the measured one by 4 percentage points in the median, but by 19 to 28 in copper, TiN and AuAl₂, and in an earlier test by 38 in VN."}, "notes": ["The spectrum is that of independent particles, without local fields or spin–orbit coupling. The free electrons' damping isn't calculated, but taken as 0.1 eV. The transitions between bands are smeared by 0.1 eV, and their lifetimes, which would smooth peaks and dips, are left out.", "A reflectance is a flat surface's at normal incidence, and the colour is that of its mirror reflection in daylight. They and ε are means over polarisations. The film is free-standing and has that mean ε, and the sunlight is AM1.5G. The sphere is far smaller than the wavelength, and a value for a range is a mean over photon energy.", "These are the figures of the magnetic order that is given, and can change much with that order. The plasma energy and colour can be far off if the moments are false. Its magnetic order, with its orbitals, has less symmetry than the structure, and so adds to any difference between polarisations. Domains, or warmth, would average that part out. The 4f electrons of Tm are held in the core, so every transition from or to them is missing.", "The lowest plasmon is taken as the first energy at which ε₁ rises through zero with an ε₂ under 2, or under 5 if that zero is sharp. The strongest peak of energy loss can lie far higher. Over 8 eV ε₁ often grazes zero, so the plasmon can be many eV wide, and another zero could have counted. Its energy hasn't been tested against measurement.", "The remaining notes are on the crystal's structure and ground state.", "Tm is calculated as trivalent, with its 4f electrons held in the core, so their moment and levels are left out. Its PAW file is pslibrary's, regenerated with an added f projector that was set by agreement with VASP.", "r²SCAN can give a metal moments that are too large, or that the real one lacks, and can choose the wrong order.", "r²SCAN's large moments on Mn made several metals' volumes over 5% too large in our tests."], "caution": "The crystal's structure or ground state is in some doubt; see the notes after the results.", "structure": {"cell": {"a": 6.948, "b": 4.082, "c": 8.1}, "sites": [["Tm", "4c", 0.0306, 0.25, 0.1799], ["Mn", "4c", 0.1371, 0.25, 0.5592], ["Ge", "4c", 0.265, 0.25, 0.8763]], "relaxed_in": "r²SCAN", "starting_structure": "a measured one from the Crystallography Open Database"}, "values": {"unscreened_plasma_energy_of_free_electrons_eV": 1.51, "polarisation_of_plasmon_and_onset": "along b", "lowest_plasmon_eV": 15.79, "interband_onset_eV": null, "reflectance_percent": {"450 nm": 43, "550 nm": 45, "633 nm": 48, "650 nm": 48}, "permittivity_at_633_nm": {"ε1": 5.2, "ε2": 17}, "interband_ε2": {"0.5 eV": 34, "0.75 eV": 28, "1 eV": 23, "1.25 eV": 22, "1.5 eV": 19, "2 eV": 17, "3 eV": 12, "5 eV": 8.7}, "colour_CIELAB": {"L*": 73, "a*": 1, "b*": 3, "C*": 3}, "sunlight_absorbed_by_an_opaque_piece_percent": 52, "daylight_through_a_10_nm_film_percent": 28, "width_of_hyperbolic_range_eV": null, "absorption_of_a_small_sphere_in_water_um2_per_um3": {"400 to 700 nm": 15, "700 to 1350 nm": 5.3}, "mean_interband_ε2_from_800_to_2500_nm": 24}, "ground_state": {"method": "r²SCAN", "program": "our DFT code", "energy_above_hull_meV_per_atom": 0, "magnetic_order_without_4f_moments": "antiferromagnetic"}, "notes_on_the_results": {"notes": ["The free electrons' plasma energy is 1.51 eV (1.3 along a, 1.7 along b and 1.5 along c). The plasmon is given for light polarised along b, where the crystal conducts best. That polarisation's ε₁ first rises through zero at 0.51 eV, but with an ε₂ of 29 that is too damped to count as a plasmon. The lowest zero that is sharp, or has little loss, is the plasmon at 15.79 eV.", "For light polarised along b, the ε₂ of the transitions between bands is already over 1 at 0.3 eV, the lowest energy that is looked at, so no onset is given. A clear window, in which it stays under 1 just above the plasmon, is looked for only where the plasmon lies under 5 eV.", "At 633 nm, depending on the polarisation, the reflectance runs from 44 to 50%, a contrast of 6 points.", "The absorption of a small sphere of it in water has no strong, clear peak between 0.5 and 5 eV, but rises to 51 μm² per μm³ by 5 eV. The sphere's plasmon needs ε₁ near −3.5 and a small ε₂.", "From 5.37 eV to 5.85 eV, ε₁ is negative for one polarisation and positive for another, and that is the widest of several such stretches. But to count as hyperbolic it has to be larger in size than ε₂ in both, and no such range is 0.05 eV wide. Within that stretch it comes nearest at 5.68 eV, where ε is −0.45 + 8.6i along a, −0.72 + 9.1i along b and 0.24 + 7.6i along c.", "The order of its spins splits polarisations that the structure makes alike, so its contrast between polarisations and any hyperbolic range may owe something to that order, and aren't given as values.", "The remaining notes are on the crystal's structure and ground state.", "In its magnetic order, a distortion strains the crystal by up to 1.1% and shifts atoms by up to 0.03 Å, which is averaged out in the structure that is given."]}, "run_times": {"this_property": ["Our DFT code, r²SCAN single point with independent-particle optics (24 atoms, 192 k-points, 375 bands, k·p interpolation between the k-points, spin-polarised): 8.0 min on 16 vCPUs (AMD EPYC)."]}}